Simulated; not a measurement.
{"formula": "Tl3NpSb2Te6", "space_group": "C2/m", "property": "Mössbauer parameters", "of": {"nucleus": "237Np"}, "method": {"name": "r²SCAN+rVV10", "program": "dft", "known_error": "In our tests its isomer shifts missed 6 measured ones by 6 mm/s on average, of a range of 92."}, "notes": ["The parameters are for atoms at rest. They are calculated with harder PAW data than usual. Velocities are for the γ ray of 59.54 keV. The coupling is eQVzz, for the ground level's tabulated quadrupole moment Q of +3886 mb (Stone, IAEA, INDC(NDS)-0833, 2021).", "The isomer shift is against NpAl₂, from the density at the nucleus by a straight line that is fitted to the measured shifts of 6 sites. So few sites, of which only one is in a metal, make the known error itself unsure. The one of Np(VI) was missed by 16 mm/s when it was left out of the fit. We haven't compared this nucleus's calculated couplings with measured ones.", "Spin–orbit coupling is left out, which can move the gradients at and beside Tl, Np, Sb and Te. In our tests it moved some heavy elements' by next to nothing, and Bi's in Bi₂Se₃ by over half.", "The gradients are those of the magnetic state, whose order, uneven filling of the orbitals or slight distortion can give a site a gradient or an asymmetry that the structure's symmetry forbids.", "The remaining notes are on the crystal's structure and ground state.", "A partly filled 5f shell has several states in r²SCAN, and a calculation can end in one that is up to 0.1 eV per atom above the lowest, with another gap and another ranking of the magnetic orders.", "The ground state's moments on neptunium are the spins alone, without the orbital moments that spin–orbit coupling brings. The real moments on neptunium, and their order, may be quite different, or they may vanish.", "The ground state's band edges weren't searched for again with spin–orbit coupling, so its gap with that may be too wide. The ground state's two gaps alone don't show whether spin–orbit coupling has inverted the bands.", "With moments on an open 5f shell, the gap in r²SCAN+rVV10 was typically one to two thirds of HSE06's in our tests, both without spin–orbit coupling, which may narrow them.", "With spin–orbit coupling a gap in r²SCAN+rVV10 is usually too narrow, unless the bands are inverted, so it needn't be nearer the real one than the gap without.", "r²SCAN+rVV10 can choose the wrong magnetic order, or give one to a crystal that really has none."], "caution": "The crystal's structure or ground state is in some doubt; see the notes after the results.", "values": {"sites": {"Np": {"isomer_shift_mm_per_s": 21, "quadrupole_coupling_mm_per_s": null}}}, "structure": {"cell": {"a": 7.739, "b": 13.382, "c": 8.352, "beta": 107.95}, "sites": [["Tl", "2a", 0, 0, 0], ["Tl", "4g", 0, 0.3372, 0], ["Np", "2d", 0, 0.5, 0.5], ["Sb", "4h", 0, 0.1663, 0.5], ["Te", "4i", 0.2318, 0, 0.7163], ["Te", "8j", 0.2439, 0.3302, 0.7209]], "relaxed_in": "r²SCAN+rVV10", "starting_structure": "a calculated one from the Alexandria database"}, "ground_state": {"method": "r²SCAN+rVV10", "program": "dft", "energy_above_hull_meV_per_atom": 10, "magnetic_order": "antiferromagnetic", "kind_of_order_is_decided_in_this_method": false}, "notes_on_the_results": {"notes": ["At Np the calculation gives a quadrupole coupling eQVzz of +5.55 mm/s, from Vzz = +2.83 at 63° to its shortest bond (to Te) and η = 0.86, with Vzz in 10²¹ V/m².", "No quadrupole coupling is given as a value, since the f shell may be partly filled, and this calculation can't be relied on for which of its orbitals are filled.", "No hyperfine field is given, since at Np it usually comes mostly from the 5f electrons' orbital moment, which needs spin–orbit coupling.", "The remaining notes are on the crystal's structure and ground state.", "Its orders lie further apart than couplings of spins could put them, mostly by their fillings of the 5f orbitals, so the order is in doubt."]}, "run_times": {"this_property": ["r²SCAN+rVV10 single point with electric field gradients (24 atoms, 60 k-points, spin-polarised, 800 eV cutoff): 57 min on 32 vCPUs (Intel Xeon)."]}}